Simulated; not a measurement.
{"formula": "La3Rh9GeB2", "space_group": "P-3m1", "property": "Bader charges", "method": {"name": "r²SCAN, with Bader's analysis of the density", "program": "our DFT code", "known_error": "In our tests on over 100 crystals, our DFT code's and VASP's mean charges of an element differed by 0.01 e in the median, and by about 0.3 e at most, in perchlorates, where our DFT code's match a calculation with all the electrons."}, "notes": ["Sites are numbered by element in the order of the structure's list, and are given only where an element's atoms differ by 0.05 e or more.", "A Bader charge is not an oxidation state: in a salt it's usually smaller, and in an alloy it also counts how the atoms share the space.", "Our own script averages the atoms' charges, and gives any maximum of the density on a bond between two like atoms of a non-metal or metalloid to those atoms.", "Electrons between the atoms, as in an electride, count as an atom's unless the density has a maximum there."], "values": {"mean_charges_e": {"La": 1.55, "Rh": -0.52, "Ge": 0.08, "B": -0.02}, "charges_of_unlike_sites_e": {"Rh1": -0.44, "Rh2": -0.56}, "mean_basin_volumes_Å3": {"La": 19.2, "Rh": 18.4, "Ge": 13.5, "B": 6.5}}, "structure": {"cell": {"a": 6.152, "c": 7.614}, "sites": [["La", "1a", 0, 0, 0], ["La", "2d", "1/3", "2/3", 0.3356], ["Rh", "3e", 0.5, 0, 0], ["Rh", "6i", 0.1783, 0.8217, 0.6872], ["Ge", "1b", 0, 0, 0.5], ["B", "2d", "1/3", "2/3", 0.8548]], "relaxed_in": "r²SCAN", "starting_structure": "a calculated one from the Alexandria database"}, "ground_state": {"method": "r²SCAN", "program": "our DFT code", "energy_above_hull_meV_per_atom": 54, "magnetic_order": "none"}, "run_times": {"this_property": ["Our DFT code, r²SCAN single point with Bader charges (15 atoms, 448 k-points): 14 s on 16 vCPUs (AMD EPYC)."]}}